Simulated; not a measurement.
{"formula": "RaLa2Cr2TiO9", "space_group": "Cmmm", "property": "magnetic ordering temperature, exchange couplings and magnons", "method": {"name": "r²SCAN linear response, with a classical Monte Carlo", "program": "The DFT code and UppASD 6.0.2", "known_error": "On insulators it came within a fifth of the measured ordering temperature for 10 of 16 in our first test, but within a quarter for only 3 of 11 in a second, where it gave 0.5 to 5 times the measured one."}, "notes": ["The spins are turned slightly, with all the electrons free to relax, and the energy is mapped on E = −Σ J e·e over pairs of unit vectors, so a positive J favours parallel spins.", "The magnons are from linear spin-wave theory without anisotropy.", "The response is on a k-mesh of 48 points, with 312 empty bands and a smearing of 0.05 eV.", "The response leaves out the U with which the crystal was relaxed.", "The Curie–Weiss temperature is much rougher than an ordering temperature, and can have the wrong sign where couplings compete.", "A coupling's neighbours are the number of such pairs that an atom of its first site has, on average.", "With the same couplings, quantum spins S would have mean-field and Curie–Weiss temperatures (S + 1)/S times as large as these classical ones.", "For Cr, Mn, Fe and Ni, r²SCAN's couplings are about 1.1 to 1.7 times too strong (judging by Alaei et al., arXiv:2504.15764). Classical spins order too low, which partly hides that in the temperature.", "The values leave out spin–orbit coupling.", "The remaining notes are on the crystal's structure and ground state.", "Nearly all the compounds of Ra from which the hull is built are copies of like elements' compounds, so a missing competing phase is likelier than usual.", "In our tests on oxides, the gap in r²SCAN with a U missed measured ones by 0.5 eV on average, and was about as often too wide as too narrow.", "r²SCAN+U can choose the wrong magnetic order, or give one to a crystal that really has none."], "values": {"neel_temperature_K": 173, "mean_field_temperature_K": 327, "curie_weiss_temperature_K": -377, "model_keeps_the_order": true, "magnon_bandwidth_meV": 59, "fastest_magnon_speed_km_per_s": 26, "slowest_magnon_speed_km_per_s": 12, "mean_spins_with_what_they_induce_μB": {"Cr": 2.93}, "chief_couplings": [{"pair": "Cr–Cr", "distance_Å": 3.91, "neighbours": 2, "spins": "opposed", "J_meV": -21.2}, {"pair": "Cr–Cr", "distance_Å": 3.93, "neighbours": 2, "spins": "opposed", "J_meV": -22.9}, {"pair": "Cr–Cr", "distance_Å": 5.54, "neighbours": 4, "spins": "parallel", "J_meV": -0.6}, {"pair": "Cr–Cr", "distance_Å": 5.58, "neighbours": 1, "spins": "opposed", "J_meV": -2.0}, {"pair": "Cr–Cr", "distance_Å": 5.62, "neighbours": 2, "spins": "parallel", "J_meV": -1.9}]}, "structure": {"cell": {"a": 5.617, "b": 16.598, "c": 3.929}, "sites": [["Ra", "2a", 0, 0, 0], ["La", "4i", 0, 0.3287, 0], ["Cr", "4j", 0, 0.168, 0.5], ["Ti", "2c", 0.5, 0, 0.5], ["O", "2b", 0.5, 0, 0], ["O", "4f", 0.25, 0.25, 0.5], ["O", "4i", 0, 0.1755, 0], ["O", "8q", 0.2345, 0.4124, 0.5]], "relaxed_in": "r²SCAN+U (U = 1 eV on Cr and 1.4 eV on Ti)", "starting_structure": "a guess, made by putting other elements into another crystal's structure, with its cell estimated from like compounds, by learned potentials and a fit to DFT's volumes"}, "ground_state": {"method": "r²SCAN+U", "program": "dft", "energy_above_hull_meV_per_atom": 26, "magnetic_order": "antiferromagnetic"}, "notes_on_the_results": {"notes": ["In this calculation it is an insulator.", "All of one atom's couplings add up to: Cr +84.4 meV. In such a sum each counts as positive where it favours this order. The model fades them out between 7 and 14 Å, and each sum is of the faded ones, though the chief couplings are given whole. In the model, parallel spins lie 91 meV per spin above this order, with the structure held.", "In the model this order is stable against every small turn, so no spiral, canting or other order lies lower."]}, "run_times": {"this_property": ["r²SCAN single point (30 atoms, 48 k-points, spin-polarised, light settings): 14 s on 16 vCPUs (AMD EPYC).", "r²SCAN single point with exchange couplings (30 atoms, 48 k-points, spin-polarised): 6.5 min on 16 vCPUs (Intel Xeon).", "UppASD, classical Heisenberg Monte Carlo temperature scan with the model's ground state and spin waves (4 spins and 240 couplings per cell, supercells of some thousands of spins): 23 s on 16 vCPUs (AMD EPYC).", "Together these used 1.9 vCPU-hours."]}}